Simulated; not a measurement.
{"formula": "SrCu(OH)4·H2O", "space_group": "P2/c", "property": "phonon spectrum", "method": {"name": "harmonic phonons by finite displacements in r²SCAN", "program": "The DFT code for the forces and phonopy 4.13 for the interpolation, with our own scripts for the force constants and sums", "known_error": "In our tests of r²SCAN on magnetic insulators, mostly with a U, the highest optical frequency at Γ, without any longitudinal shift, was typically 1% from the measured one and at worst 35% (17 crystals), and the entropy, which lacks the spins' part, up to 22% too low (4)."}, "notes": ["The force constants are from frozen waves at 8 distinct wavevectors, on a superlattice that is at least 10 Å across.", "The LO–TO splitting is from Born charges and ε∞ found by perturbation theory with PBEsol+U, on the crystal as relaxed in PBEsol+U, with a U of 7 eV on Cu, so the longitudinal modes and the highest frequency are less sure than the rest.", "The optical frequencies at Γ are without the shift of the longitudinal modes.", "The sums over the modes are given whether or not the crystal survives to each temperature, and leave out anharmonicity, thermal expansion and the spins' part.", "An instability between the calculated wavevectors could be missed, as could a weak one to a uniform strain.", "The Debye temperature is that of a Debye spectrum with the same mean frequency, and can lie far from the usual one, which rests on the sound waves.", "The dispersion's lines are in the reciprocal axes of the conventional cell, and run from Γ up to the wave that doubles the primitive cell. A point with * is interpolated, which is least sure for the lowest branches, and can make a real mode imaginary. At ζ = 0 the longitudinal modes have their shift for that direction.", "Wavevectors q are in the reciprocal axes of the conventional cell.", "The remaining notes are on the crystal's structure and ground state.", "r²SCAN can choose the wrong magnetic order, or give one to a crystal that really has none."], "caution": "The crystal's structure or ground state is in some doubt; see the notes after the results.", "structure": {"cell": {"a": 5.37, "b": 6.215, "c": 7.922, "beta": 107.97}, "sites": [["Sr", "2e", 0, 0.4514, 0.25], ["Cu", "2a", 0, 0, 0], ["O", "2f", 0.5, 0.6148, 0.25], ["O", "4g", 0.154, 0.2791, 0.0031], ["O", "4g", 0.2818, 0.1539, 0.4445], ["H", "4g", 0.3418, 0.2678, 0.0313], ["H", "4g", 0.3703, 0.0477, 0.3952], ["H", "4g", 0.4329, 0.2905, 0.646]], "relaxed_in": "r²SCAN", "starting_structure": "a calculated one from the Materials Project"}, "values": {"has_imaginary_modes": false, "highest_frequency_cm-1": 3787, "optical_frequencies_at_gamma_cm-1": [78, 84, 88, 110, 113, 118, 123, 141, 142, 151, 153, 154, 172, 181, 183, 195, 214, 230, 235, 242, 243, 253, 258, 266, 271, 279, 305, 314, 326, 329, 331, 342, 345, 353, 364, 454, 462, 485, 489, 496, 500, 557, 559, 563, 648, 687, 703, 740, 746, 761, 767, 782, 808, 908, 917, 937, 944, 967, 967, 994, 1009, 1658, 1658, 3307, 3309, 3320, 3338, 3707, 3707, 3707, 3708, 3769, 3770, 3777, 3779], "highest_longitudinal_frequency_at_gamma_cm-1": 3787, "frequencies_at_zone_boundary_cm-1": {"q = (0, 1/2, 0)": [39, 50, 61, 72, 76, 80, 87, 104, 127, 135, 140, 141, 150, 159, 165, 165, 172, 188, 198, 224, 236, 240, 245, 246, 249, 257, 266, 266, 272, 307, 309, 328, 331, 343, 346, 351, 353, 365, 454, 460, 483, 493, 499, 520, 543, 575, 593, 621, 688, 699, 725, 741, 768, 796, 798, 817, 907, 914, 941, 942, 951, 957, 1012, 1021, 1656, 1662, 3309, 3321, 3322, 3335, 3706, 3707, 3708, 3708, 3768, 3770, 3777, 3780], "q = (0, 0, 1/2)": [45, 45, 56, 56, 86, 86, 101, 101, 130, 130, 145, 145, 151, 151, 167, 167, 175, 175, 207, 207, 230, 230, 246, 246, 255, 255, 272, 272, 309, 309, 327, 327, 332, 332, 354, 354, 362, 362, 457, 457, 493, 493, 499, 499, 562, 562, 628, 628, 701, 701, 740, 740, 760, 760, 796, 796, 917, 917, 946, 946, 961, 961, 1002, 1002, 1658, 1658, 3306, 3306, 3352, 3352, 3707, 3707, 3708, 3708, 3769, 3769, 3778, 3778], "q = (1/2, 0, 0)": [60, 67, 74, 91, 97, 104, 106, 108, 114, 120, 126, 143, 154, 156, 160, 167, 175, 192, 192, 206, 228, 229, 229, 233, 242, 244, 271, 293, 298, 327, 328, 338, 346, 348, 348, 358, 362, 385, 451, 466, 492, 494, 494, 502, 567, 568, 578, 665, 688, 699, 727, 734, 737, 742, 793, 817, 918, 931, 942, 948, 975, 979, 1004, 1004, 1658, 1658, 3303, 3305, 3330, 3331, 3706, 3708, 3712, 3723, 3768, 3769, 3781, 3784], "q = (1/2, 1/2, 0)": [63, 83, 83, 85, 87, 96, 105, 112, 113, 115, 121, 131, 149, 156, 162, 166, 179, 181, 189, 202, 214, 230, 244, 248, 252, 255, 267, 288, 290, 318, 319, 322, 344, 352, 353, 361, 379, 385, 452, 456, 489, 495, 500, 506, 556, 586, 609, 629, 689, 690, 719, 733, 749, 755, 806, 828, 918, 919, 943, 946, 958, 959, 1013, 1015, 1655, 1661, 3305, 3306, 3329, 3329, 3707, 3710, 3711, 3716, 3768, 3769, 3781, 3781], "q = (0, 1/2, 1/2)": [65, 65, 72, 72, 84, 84, 91, 91, 131, 131, 142, 142, 147, 147, 163, 163, 182, 182, 202, 202, 238, 238, 248, 248, 255, 255, 261, 261, 303, 303, 319, 319, 340, 340, 352, 352, 360, 360, 455, 455, 493, 493, 507, 507, 573, 573, 596, 596, 694, 694, 731, 731, 778, 778, 807, 807, 917, 917, 945, 945, 947, 947, 1016, 1016, 1658, 1658, 3307, 3307, 3342, 3342, 3706, 3706, 3708, 3708, 3769, 3769, 3778, 3778], "q = (1/2, 1/2, 1/2)": [65, 65, 74, 74, 91, 91, 111, 111, 117, 117, 130, 130, 143, 143, 162, 162, 186, 186, 196, 196, 226, 226, 238, 238, 264, 264, 271, 271, 300, 300, 324, 324, 346, 346, 370, 370, 370, 370, 453, 453, 489, 489, 503, 503, 587, 587, 602, 602, 690, 690, 730, 730, 757, 757, 814, 814, 920, 920, 947, 947, 955, 955, 1014, 1014, 1658, 1658, 3307, 3307, 3326, 3326, 3708, 3708, 3713, 3713, 3769, 3769, 3781, 3781], "q = (1/2, 0, 1/2)": [70, 70, 81, 81, 83, 83, 113, 113, 124, 124, 142, 142, 154, 154, 160, 160, 179, 179, 193, 193, 220, 220, 232, 232, 248, 248, 281, 281, 305, 305, 334, 334, 350, 350, 354, 354, 376, 376, 455, 455, 489, 489, 496, 496, 573, 573, 624, 624, 698, 698, 727, 727, 744, 744, 802, 802, 926, 926, 947, 947, 975, 975, 1001, 1001, 1658, 1658, 3305, 3305, 3326, 3326, 3707, 3707, 3717, 3717, 3769, 3769, 3782, 3782]}, "dispersion_cm-1": {"(ζ, 0, 0)": {"ζ = 0": [0, 0, 0, 78, 84, 95, 110, 113, 123, 133, 141, 142, 153, 154, 160, 172, 181, 185, 205, 214, 230, 235, 242, 243, 253, 262, 266, 271, 299, 314, 326, 329, 331, 340, 344, 345, 353, 364, 462, 474, 485, 489, 500, 505, 559, 562, 563, 648, 687, 705, 740, 746, 764, 767, 782, 808, 917, 933, 937, 944, 967, 967, 1001, 1009, 1658, 1658, 3307, 3309, 3331, 3338, 3707, 3707, 3708, 3726, 3769, 3770, 3779, 3787], "ζ = 1/4*": [40, 43, 66, 75, 93, 94, 107, 108, 126, 129, 141, 144, 149, 157, 158, 165, 173, 185, 197, 212, 228, 234, 236, 240, 242, 249, 275, 282, 312, 320, 323, 325, 335, 342, 346, 351, 363, 376, 456, 470, 488, 492, 497, 503, 564, 564, 571, 656, 688, 702, 736, 737, 751, 753, 788, 813, 917, 931, 939, 947, 970, 973, 1003, 1007, 1658, 1658, 3305, 3307, 3331, 3334, 3707, 3707, 3711, 3724, 3768, 3769, 3780, 3785], "ζ = 1/2": [60, 67, 74, 91, 97, 104, 106, 108, 114, 120, 126, 143, 154, 156, 160, 167, 175, 192, 192, 206, 228, 229, 229, 233, 242, 244, 271, 293, 298, 327, 328, 338, 346, 348, 348, 358, 362, 385, 451, 466, 492, 494, 494, 502, 567, 568, 578, 665, 688, 699, 727, 734, 737, 742, 793, 817, 918, 931, 942, 948, 975, 979, 1004, 1004, 1658, 1658, 3303, 3305, 3330, 3331, 3706, 3708, 3712, 3723, 3768, 3769, 3781, 3784]}, "(0, ζ, 0)": {"ζ = 0": [0, 0, 0, 79, 84, 88, 110, 116, 118, 123, 141, 142, 151, 154, 165, 172, 183, 195, 200, 214, 230, 236, 242, 253, 254, 258, 266, 271, 279, 305, 318, 326, 329, 334, 342, 348, 353, 364, 454, 464, 485, 489, 496, 520, 557, 559, 563, 652, 687, 703, 740, 746, 761, 782, 805, 808, 908, 917, 937, 944, 967, 967, 994, 1010, 1658, 1659, 3307, 3320, 3327, 3338, 3707, 3707, 3707, 3708, 3769, 3770, 3777, 3781], "ζ = 1/4*": [23, 36, 65, 74, 80, 84, 87, 106, 117, 136, 137, 146, 149, 151, 166, 174, 186, 189, 194, 227, 227, 236, 244, 246, 256, 258, 262, 269, 276, 306, 312, 329, 334, 336, 341, 352, 353, 364, 454, 462, 484, 492, 497, 520, 548, 569, 575, 640, 690, 698, 736, 740, 763, 791, 800, 814, 907, 915, 939, 943, 957, 962, 1005, 1016, 1656, 1661, 3308, 3321, 3324, 3336, 3707, 3707, 3708, 3708, 3769, 3770, 3777, 3780], "ζ = 1/2": [39, 50, 61, 72, 76, 80, 87, 104, 127, 135, 140, 141, 150, 159, 165, 165, 172, 188, 198, 224, 236, 240, 245, 246, 249, 257, 266, 266, 272, 307, 309, 328, 331, 343, 346, 351, 353, 365, 454, 460, 483, 493, 499, 520, 543, 575, 593, 621, 688, 699, 725, 741, 768, 796, 798, 817, 907, 914, 941, 942, 951, 957, 1012, 1021, 1656, 1662, 3309, 3321, 3322, 3335, 3706, 3707, 3708, 3708, 3768, 3770, 3777, 3780]}, "(0, 0, ζ)": {"ζ = 0": [0, 0, 0, 78, 84, 89, 110, 113, 121, 123, 141, 142, 151, 153, 154, 172, 181, 190, 203, 214, 230, 235, 242, 243, 253, 258, 266, 271, 303, 314, 326, 329, 331, 335, 345, 353, 364, 367, 461, 462, 485, 489, 499, 500, 559, 563, 606, 648, 687, 708, 740, 746, 762, 767, 782, 808, 910, 917, 937, 944, 967, 967, 994, 1009, 1658, 1658, 3307, 3309, 3338, 3370, 3707, 3707, 3708, 3708, 3769, 3770, 3777, 3779], "ζ = 1/4*": [22, 26, 50, 67, 80, 90, 99, 109, 128, 129, 142, 148, 149, 152, 156, 170, 177, 183, 202, 215, 231, 232, 243, 248, 250, 258, 268, 272, 305, 313, 326, 328, 331, 334, 348, 357, 362, 365, 459, 459, 488, 492, 499, 500, 560, 562, 613, 642, 692, 707, 739, 744, 761, 764, 787, 805, 914, 917, 940, 946, 964, 965, 996, 1007, 1658, 1658, 3306, 3308, 3341, 3365, 3707, 3707, 3708, 3708, 3769, 3770, 3777, 3779], "ζ = 1/2": [45, 45, 56, 56, 86, 86, 101, 101, 130, 130, 145, 145, 151, 151, 167, 167, 175, 175, 207, 207, 230, 230, 246, 246, 255, 255, 272, 272, 309, 309, 327, 327, 332, 332, 354, 354, 362, 362, 457, 457, 493, 493, 499, 499, 562, 562, 628, 628, 701, 701, 740, 740, 760, 760, 796, 796, 917, 917, 946, 946, 961, 961, 1002, 1002, 1658, 1658, 3306, 3306, 3352, 3352, 3707, 3707, 3708, 3708, 3769, 3769, 3778, 3778]}}, "density_of_states": {"bin_width_cm-1": 200, "percent_of_modes": [24, 24, 11, 10, 10, 2, 0, 0, 3, 0, 0, 0, 0, 0, 0, 0, 5, 0, 10]}, "mean_frequency_cm-1": 941, "mean_frequency_by_element_cm-1": {"Sr": 132, "Cu": 209, "O": 379, "H": 1666}, "debye_temperature_of_the_mean_frequency_K": 1805, "widest_gap_cm-1": 1641, "branch_groups": [{"branches": 38, "range_cm-1": [0, 396], "kinetic_energy_percent": {"O": 62, "Sr": 16, "Cu": 13}}, {"branches": 2, "range_cm-1": [451, 475], "kinetic_energy_percent": {"O": 67, "Cu": 27}}, {"branches": 4, "range_cm-1": [483, 520], "kinetic_energy_percent": {"O": 78, "Cu": 12, "H": 10}}, {"branches": 4, "range_cm-1": [543, 665], "kinetic_energy_percent": {"H": 88}}, {"branches": 2, "range_cm-1": [685, 708], "kinetic_energy_percent": {"H": 95}}, {"branches": 6, "range_cm-1": [719, 828], "kinetic_energy_percent": {"H": 93}}, {"branches": 6, "range_cm-1": [907, 979], "kinetic_energy_percent": {"H": 96}}, {"branches": 2, "range_cm-1": [994, 1021], "kinetic_energy_percent": {"H": 95}}, {"branches": 2, "range_cm-1": [1655, 1662], "kinetic_energy_percent": {"H": 94}}, {"branches": 4, "range_cm-1": [3303, 3370], "kinetic_energy_percent": {"H": 94}}, {"branches": 4, "range_cm-1": [3705, 3726], "kinetic_energy_percent": {"H": 94}}, {"branches": 2, "range_cm-1": [3768, 3770], "kinetic_energy_percent": {"H": 94}}, {"branches": 2, "range_cm-1": [3777, 3787], "kinetic_energy_percent": {"H": 94}}], "zero_point_energy_meV_per_atom": 175.0, "vibrational_free_energy_meV_per_atom": {"50 K": 175, "100 K": 173, "200 K": 165, "298 K": 152, "600 K": 83, "1000 K": -53}, "vibrational_entropy_J_per_K_mol_atoms": {"50 K": 1.3, "100 K": 4.4, "200 K": 10.6, "298 K": 15.8, "600 K": 27.4, "1000 K": 37.4}, "isochoric_heat_capacity_J_per_K_mol_atoms": {"50 K": 2.7, "100 K": 6.5, "200 K": 11.5, "298 K": 14.5, "600 K": 18.5, "1000 K": 20.6}, "isochoric_specific_heat_at_298_K_J_per_g_K": 0.792, "mean_on_site_force_constant_N_per_m": {"Sr": 121, "Cu": 260, "O": 403, "H": 272}, "rms_displacement_along_one_axis_at_298_K_Å": {"Sr": 0.106, "Cu": 0.103, "O": 0.127, "H": 0.201}, "rms_displacement_along_one_axis_at_0_K_Å": {"Sr": 0.044, "Cu": 0.046, "O": 0.069, "H": 0.148}, "rms_displacement_by_axis_at_298_K_Å": {"Sr": {"a": 0.12, "b": 0.098, "c": 0.098}, "Cu": {"a": 0.104, "b": 0.092, "c": 0.112}, "O": {"a": 0.122, "b": 0.117, "c": 0.138}, "H": {"a": 0.166, "b": 0.18, "c": 0.231}}}, "ground_state": {"method": "r²SCAN", "program": "dft", "energy_above_hull_meV_per_atom": 8, "magnetic_order": "antiferromagnetic"}, "notes_on_the_results": {"notes": ["The zone's boundary is listed only where a wave doubles the cell. The softest mode there has 52% of its kinetic energy on Sr and 46% on O, and moves the atoms mostly along c.", "The forces are those of its calculated antiferromagnetic order at 0 K.", "The remaining notes are on the crystal's structure and ground state.", "Without a U, the gap in r²SCAN of a compound with moments on an open d shell can be several times too narrow."]}, "run_times": {"this_property": ["r²SCAN single point, 189 runs (spin-polarised): from 22 s (52 atoms, 48 k-points) to 83 s (104 atoms, 24 k-points) on 16 vCPUs, summing to 2.4 h.", "PBEsol+U single point, 3 runs (52 atoms, spin-polarised): from 9 s (24 k-points) to 23 s (72 k-points) on 16 vCPUs (AMD EPYC), summing to 42 s.", "PBEsol+U search for the lowest filling of the orbitals (52 atoms, 9 k-points, spin-polarised, light settings): 21 s on 4 vCPUs (AMD EPYC).", "PBEsol+U relaxation (52 atoms, 24 k-points, spin-polarised, 7 steps): 22 s on 16 vCPUs (AMD EPYC).", "PBEsol+U single point with band energies, 2 runs (52 atoms, 72 k-points, spin-polarised): 22 s (bands at 5 k-points) and 33 s (bands at 65 k-points) on 16 vCPUs (AMD EPYC).", "PBEsol+U DFPT permittivity and Born charges with their ground state (52 atoms, 36 k-points, further k-points of its own for the field's response, spin-polarised): 49 s on 16 vCPUs (AMD EPYC).", "phonopy, phonon spectrum and thermal properties from given force constants (26 atoms): 10 s on 4 vCPUs (AMD EPYC).", "phonopy, phonon density of states from given force constants (26 atoms): 5 s on 4 vCPUs (AMD EPYC).", "phonopy, phonon dispersion from given force constants (26 atoms): 3 s on 4 vCPUs (AMD EPYC).", "Together these used 39 vCPU-hours."]}}